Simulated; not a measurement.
{"formula": "LiMoF6", "space_group": "C2/m", "property": "effective masses", "method": {"name": "r²SCAN+U without spin–orbit coupling or phonons, as the bare bands' conductivity masses, averaged over each edge's carriers at 300 K", "program": "The DFT code and BoltzTraP2 26.3.1"}, "notes": ["A carrier's mass is the harmonic mean over directions.", "The distance to the next band is the least at one k-point, among the states within 0.1 eV of the edge.", "A density-of-states mass is that of one band with both spins which would hold as many carriers.", "The moments are held in their order, which a real crystal may have lost at 300 K. Another order, even of nearly the same energy, can halve or double a heavy mass.", "Values are capped at 50 mₑ. A heavier mass is only rough, and the interpolation's noise can make it far too light.", "These masses can depend strongly on the U, and with the same U two codes differed by a quarter in one of our tests. Real carriers in such a crystal may hop as small polarons, which are left out.", "Coordinates of k are in the reciprocal axes of the conventional cell.", "The remaining notes are on the crystal's structure and ground state.", "The gap in r²SCAN+U may be too narrow, but a U on Mo or W can also open a gap in a crystal that is really a metal.", "r²SCAN+U can choose the wrong magnetic order, or give one to a crystal that really has none.", "A U can give moments to a compound with one d electron that really has none, as it does the metal SrVO₃, and VO₂, whose ions really pair.", "With a U, an order of the d orbitals can distort a crystal far more than it really does."], "caution": "Some of these results are doubtful; see the notes after them.", "structure": {"cell": {"a": 9.06, "b": 5.582, "c": 5.211, "beta": 124.7}, "sites": [["Li", "2a", 0, 0, 0], ["Mo", "2d", 0, 0.5, 0.5], ["F", "4i", 0.2559, 0, 0.1468], ["F", "8j", 0.0517, 0.2564, 0.3138]], "relaxed_in": "r²SCAN+U (U = 2.7 eV on Mo)", "starting_structure": "a calculated one, made by putting other elements into a structure from the Materials Project or the Crystallography Open Database and relaxing it with the learned potential PET-OMat"}, "values": {"electron_mass_mₑ": 12, "electron_masses_by_direction_mₑ": {"along b": 7.6, "at 2° from the normal to the ab plane": 12, "at 2° from a": 29}, "electron_density_of_states_mass_mₑ": 14, "effective_density_of_conduction_states_at_300_K_per_cm3": 1.4e+21, "conduction_bottom_at": "Γ", "distance_to_the_next_conduction_band_of_its_spin_eV": 0.0, "distance_to_the_conduction_bottom_of_the_other_spin_eV": 0.54, "hole_mass_mₑ": 26, "hole_masses_by_direction_mₑ": {"at 3° from a": 12, "along b": 35, "at 3° from the normal to the ab plane": "over 50"}, "hole_density_of_states_mass_mₑ": 20, "effective_density_of_valence_states_at_300_K_per_cm3": 2.2e+21, "valence_top_at": "near k = (1.13, 0.03, −0.29)", "distance_to_the_next_valence_band_of_its_spin_eV": 2.91, "distance_to_the_valence_top_of_the_other_spin_eV": 2.97}, "ground_state": {"method": "r²SCAN+U", "program": "dft", "energy_above_hull_meV_per_atom": 0, "magnetic_order": "ferromagnetic", "kind_of_order_is_decided_in_this_method": false}, "notes_on_the_results": {"notes": ["Holes, whose edge lies at a point near k = (1.13, 0.03, −0.29): 12.5 mₑ at 3° from a, 35.0 along b and 120 at 3° from the normal to the ab plane, with a harmonic mean of 25.7. Their density-of-states mass, that of one band with both spins which would hold as many carriers as all their valleys do, is 19.6 mₑ. At the edge's own wavevector, the next band of its spin lies 3.13 eV lower. Among the states within 0.1 eV of the edge, that vertical distance falls to about 2.91 eV. The other spin's edge lies about 2.97 eV lower.", "The remaining notes are on the crystal's structure and ground state.", "The crystal's relaxation moved far from the starting structure.", "The crystal's relaxation began in space group Fm-3m with 8 atoms in the primitive cell, and didn't keep that symmetry.", "The magnetic order is undecided, since the lowest states are too close to rank with confidence.", "The gap depends on the order: in r²SCAN+U and on the same k-points, another state, with opposed spins and no net moment, has a gap that is 0.06 eV wider."], "on_the_method": {"known_error": "We have no test on magnets or on bands as narrow as its electrons' and holes', whose masses depend strongly on the functional and the U, and whose real carriers often hop as small polarons."}}, "run_times": {"this_property": ["r²SCAN+U single point with band energies, 5 runs (8 atoms, 384 k-points, spin-polarised): from 9 s (bands at 1 k-point) to 21 s (bands at 320 k-points) on 16 vCPUs (AMD EPYC), summing to 69 s.", "BoltzTraP2, band interpolation and Boltzmann transport (8 atoms, 3 bands, 408 irreducible k-points): 6 s on 4 vCPUs (AMD EPYC).", "Together these used 19 vCPU-minutes."]}}